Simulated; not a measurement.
{"formula": "LaIrIn2", "space_group": "Cmcm", "property": "dilute substitutional solute", "of": {"solute": "Al"}, "method": {"name": "r²SCAN supercell, relaxed in a fixed cell and corrected for its strain", "program": "dft", "known_error": "In pure non-magnetic metals, plain r²SCAN missed 22 measured heats of solution by 0.13 eV on average and up to 0.5, 32 changes of volume by 0.6 Å³ and up to 3.8, with transition metals' the worst, and 18 bindings with a vacancy by 0.07 eV and up to 0.2, and all three heats at saturation were 0.3 to 0.7 eV too high; no compound was checked."}, "notes": ["One atom of Al took the place of one of In or La or Ir in a supercell of 48 atoms that repeats every 10.3 Å, and the atoms were relaxed in the fixed cell. Each of three unlike sites was calculated.", "The values leave out spin–orbit coupling."], "caution": "Some of these results are doubtful; see the notes after them.", "values": {"replaces": "In", "heat_of_solution_from_its_element_eV": -0.68, "chemical_potential_of_the_replaced_atom_for_that_heat_from_its_element_eV": -0.48, "heat_of_solution_at_saturation_eV": 0.66, "change_of_volume_Å3_per_solute_atom": -5.2}, "structure": {"cell": {"a": 4.465, "b": 10.285, "c": 8.14}, "sites": [["La", "4c", 0, 0.0648, 0.25], ["Ir", "4c", 0, 0.7865, 0.25], ["In", "8f", 0, 0.3504, 0.051]], "relaxed_in": "r²SCAN", "starting_structure": "a calculated one from the Materials Project"}, "ground_state": {"method": "r²SCAN", "program": "dft", "energy_above_hull_meV_per_atom": 0, "magnetic_order": "none"}, "notes_on_the_results": {"notes": ["Its heat of solution on In is −0.68 eV, counted from fcc Al (space group Fm-3m), so dissolving it gives off heat. That is for the growth of the host that favours the solute most, with a chemical potential, counted from the element at 0 K, of −0.48 eV for In, in equilibrium with solid LaIrIn from Alexandria. The heat would be 0.39 eV on La and 0.54 eV on Ir, in the growth that favours each. So those differences needn't be site preferences. The Al prefers the site of In to that of La by 1.24 eV where the host is grown poorest in In, the site of In to that of La by 0.91 eV where it is poorest in La, and the site of In to that of Ir by 1.09 eV where it is poorest in Ir. At saturation the heat on In is 0.66 eV, with chemical potentials, counted from the elements at 0 K, of −1.34 eV for Al and −0.48 eV for In, in equilibrium with solid LaIrIn from Alexandria, solid La₃IrIn₅ (structure by analogy) and solid IrAl from the Materials Project. That heat depends on how stable solid LaIrIn and solid La₃IrIn₅ really are, for which only a predicted structure was used. The higher the heat at saturation, the less dissolves.", "With the Al on In, relaxing moves the nearest atoms: 3 Ir by 0.13 Å inwards; 4 In by 0.01 Å inwards on average; 1 La by 0.04 Å outwards. The Al ends 0.20 Å off the site, and as nearest neighbours has 3 Ir at 2.64 Å, 4 In at 3.04 to 3.36 Å and 1 La at 3.19 Å. By the cell's stress and the host's bulk modulus, each atom of Al would shrink the crystal by 5.2 Å³, or 22% of a mean atom's volume. This state has no moments, and no run started with one on the solute.", "On La the Al would change the volume by −8.7 Å³, ends 0.70 Å off the site, and has 2 Ir at 2.47 to 2.55 Å. On Ir it would change the volume by +7.9 Å³, and has 6 In at 2.85 to 2.90 Å and 3 La at 3.13 to 3.26 Å.", "No site between the atoms was calculated. Each cell was relaxed again after the Al had been pushed 0.3 Å off its place, so that no symmetry could hold it. That lowered the cell's energy by 0.11 eV for the lone Al on La, and the results above are for that form. A lower form may still have been missed. Zero-point motion and the entropy of vibrations are left out."]}, "run_times": {"this_property": ["Choice of a supercell: 4 s on 16 vCPUs (AMD EPYC).", "r²SCAN single point, 11 runs: from 35 s (48 atoms, 16 k-points, spin-polarised) to 4.8 min (48 atoms, 144 k-points) on 16 vCPUs (AMD EPYC), summing to 17 min.", "r²SCAN relaxation in a fixed cell, 10 runs (48 atoms, 16 k-points): from 32 s (4 steps) to 88 s (7 steps) on 16 vCPUs (AMD EPYC), summing to 8.8 min.", "Together these used 6.9 vCPU-hours.", "Its runs, timed or not, include those on the perfect crystal, but not any shared ones behind its elements' energies and its competing phases."]}}